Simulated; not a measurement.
{"formula": "Hf3TiZn12", "space_group": "P4/mmm", "property": "relaxed structure and formation energy", "method": {"name": "r²SCAN", "program": "dft", "known_error": "On alloys and other crystals with few anions or none in our tests, it missed measured formation enthalpies by 0.05 eV per atom and volumes by 1.5% on average. Its competing phases and elements may have used any of our builds. Put on one zero, their energies agreed within 0.13 meV per atom in nine of ten, but about one magnetic run in fifty ended in another state."}, "notes": ["A learned potential took the relaxation's first steps, and DFT finished it. No distortion of lower symmetry was looked for, except any that an order of spins or orbitals brings, so the crystal may be unstable against one.", "The values with spin–orbit coupling rest on a further run, with no atom moved and the spins started along c. All the others leave it out.", "The hull is built from a list of measured and predicted phases of these elements, in the same method. Most of those were relaxed by a learned potential and then loosely by DFT, which in a few left the potential's cell as it was.", "In our tests the cohesive energies of 22 transition metals missed by 0.4 eV per atom on average, and a compound carries its elements' errors in proportion.", "The states at the Fermi level are averaged over about 0.1 eV.", "A label such as Hf1 counts that element's sites, in the structure's order.", "The formation energy is relative to hcp Hf, ω-Ti (lower in r²SCAN than its usual form) and hcp Zn.", "Our list of phases has no other structure of this formula, so none was compared."], "caution": "Some of these results are doubtful; see the notes after them.", "values": {"formation_energy_eV_per_atom": -0.216, "energy_above_hull_meV_per_atom": 28, "cohesive_energy_eV_per_atom": 2.8, "band_gap_eV": 0.0, "states_at_fermi_level_per_eV_per_atom": 0.56, "unenhanced_sommerfeld_coefficient_mJ_per_K2_per_mol_of_atoms": 1.31, "density_g_per_cm3": 9.07, "volume_Å3_per_atom": 15.65, "magnetic_order": "antiferromagnetic", "kind_of_order_is_decided_in_this_method": true, "net_moment_μB_per_formula_unit": 0.0, "formation_energy_with_spin_orbit_eV_per_atom": -0.215, "band_gap_with_spin_orbit_eV": 0.0, "states_at_fermi_level_with_spin_orbit_per_eV_per_atom": 0.56, "dimensions_of_bonding": 3, "is_polar": false, "nearest_neighbours_Å": {"Ti–Zn": 2.74, "Zn–Zn": 2.74, "Hf–Zn": 2.82}, "neighbours": {"Hf1 and Hf2": "12 Zn at 2.82 Å [cuboctahedron]", "Ti": "12 Zn (8 at 2.74 and 4 at 2.82 Å) [cuboctahedron]", "Zn1, Zn3 and Zn4": "8 Zn at 2.81 to 2.83 Å and 4 Hf at 2.82 Å [cuboctahedron]", "Zn2": "8 Zn at 2.74 Å and 4 Ti at 2.82 Å [cuboctahedron]", "Zn5": "2 Ti at 2.74 Å, 8 Zn (2 at 2.74, 4 at 2.82 and 2 at 2.83 Å) and 2 Hf at 2.82 Å [cuboctahedron]"}, "shortest_distances_of_other_pairs_Å": {"Hf–Ti": 3.86, "Hf–Hf": 3.99, "Ti–Ti": 3.99}, "lowest_mixture_of_other_formulas": [{"formula": "Hf6Zn23", "space_group": "Fm-3m", "share_of_atoms": 0.659, "formation_energy_eV_per_atom": -0.219, "structure_is_from": "Alexandria"}, {"formula": "HfTi3Zn8", "space_group": "P3m1", "share_of_atoms": 0.25, "formation_energy_eV_per_atom": -0.294, "structure_is_from": "Alexandria"}, {"formula": "HfZn2", "space_group": "Fd-3m", "share_of_atoms": 0.091, "formation_energy_eV_per_atom": -0.288, "structure_is_from": "the Materials Project"}], "energy_above_that_mixture_meV_per_atom": 28}, "structure": {"cell": {"a": 3.993, "c": 15.712}, "sites": [["Hf", "1a", 0, 0, 0], ["Hf", "2g", 0, 0, 0.2541], ["Ti", "1b", 0, 0, 0.5], ["Zn", "1c", 0.5, 0.5, 0], ["Zn", "1d", 0.5, 0.5, 0.5], ["Zn", "2h", 0.5, 0.5, 0.2531], ["Zn", "4i", 0, 0.5, 0.1269], ["Zn", "4i", 0, 0.5, 0.3809]], "relaxed_in": "r²SCAN", "before_relaxation": {"source": "a calculated one from the Alexandria database", "space_group": "P4/mmm", "cell": {"a": 3.974, "c": 16.339}, "sites": [["Hf", "1a", 0, 0, 0], ["Hf", "2g", 0, 0, 0.2542], ["Ti", "1b", 0, 0, 0.5], ["Zn", "1c", 0.5, 0.5, 0], ["Zn", "1d", 0.5, 0.5, 0.5], ["Zn", "2h", 0.5, 0.5, 0.2544], ["Zn", "4i", 0, 0.5, 0.1271], ["Zn", "4i", 0, 0.5, 0.381]]}}, "notes_on_the_results": {"notes": ["Only some starts reach its moments, and DFT often gives such a metal moments that the real one lacks, so this one's may not be real."]}, "run_times": {"relaxation_and_ground_state": ["The learned potential PET-MAD, first guess at the structure, which DFT may not use (16 atoms): 16 s on 4 vCPUs (AMD EPYC).", "r²SCAN single point, 6 runs (16 atoms): from 17 s (196 k-points, light settings) to 35 s (32 k-points, spin-polarised) on 4 vCPUs (Intel Xeon), summing to 2.2 min.", "r²SCAN single point, 10 runs: from 8 s (16 atoms, 243 k-points, spin-polarised, light settings) to 70 s (32 atoms, 98 k-points, spin-polarised, light settings) on 16 vCPUs, summing to 4.6 min.", "r²SCAN relaxation, 5 runs: from 20 s (16 atoms, 196 k-points, 4 steps) to 78 s (32 atoms, 432 k-points, spin-polarised, 5 steps) on 16 vCPUs, summing to 3.2 min.", "r²SCAN single point with band energies (32 atoms, 432 k-points, bands at 69 k-points, spin-polarised): 3.1 min on 16 vCPUs (Intel Xeon).", "r²SCAN single point with density of states (32 atoms, 36 k-points, 288-point k-mesh for the density of states, spin-polarised): 24 s on 16 vCPUs (AMD EPYC).", "r²SCAN+SOC single point with density of states (32 atoms, 36 k-points, 288-point k-mesh for the density of states): 1.9 min on 16 vCPUs (AMD EPYC).", "Together these used 3.7 vCPU-hours."]}}